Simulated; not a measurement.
{"formula": "MnCrTiO6", "space_group": "P4_2nm", "property": "refractive index and optical absorption", "method": {"name": "r²SCAN+U by independent particles, moved to HSE06's gap, without excitons, local fields, phonons or spin–orbit coupling", "program": "dft", "known_error": "We have no test on magnets, and in our tests on 54 other crystals with direct gaps over 1.2 eV, it missed the refractive index measured below the gap by 3% on average."}, "notes": ["HSE06 can hold up moments and open a false gap in a compound that is really a metal, as many with one d electron or a mixed valence are.", "The onsets share the error of HSE06's gap. In our tests on 44 magnetic insulators of 3d metals, HSE06 missed the measured gap, mostly an edge of absorption, by 0.7 eV on average, and was usually too wide.", "The remaining notes are on the crystal's structure and ground state.", "In our tests on oxides, the gap in r²SCAN with a U missed measured ones by 0.5 eV on average, and was about as often too wide as too narrow.", "r²SCAN+U can choose the wrong magnetic order, or give one to a crystal that really has none."], "caution": "Some of these results are doubtful; see the notes after them.", "structure": {"cell": {"a": 4.472, "c": 8.767}, "sites": [["Mn", "2a", 0, 0, 0], ["Cr", "2a", 0, 0, 0.3334], ["Ti", "2a", 0, 0, 0.6631], ["O", "4c", 0.1913, 0.1913, 0.1658], ["O", "4c", 0.1997, 0.1997, 0.8358], ["O", "4c", 0.2002, 0.2002, 0.4991]], "relaxed_in": "r²SCAN+U (U = 1.7 eV on Mn, 1 eV on Cr and 1.4 eV on Ti)", "starting_structure": "a calculated one from the Alexandria database"}, "values": {"refractive_index_at_long_wavelengths": 2.79, "electronic_permittivity": 7.77, "refractive_index_at_589_nm": 3.26, "refractive_index_at_589_nm_by_polarisation": {"across c": 3.01, "along c": 3.71}, "birefringence_at_long_wavelengths": 0.05, "birefringence_at_589_nm": 0.701, "abbe_number": null, "onset_of_direct_absorption_at_1_per_μm_eV": 1.81, "onset_above_band_gap_eV": 0.03, "onset_of_direct_absorption_at_10_per_μm_eV": 2.01, "direct_absorption_at_589_nm_per_μm": 12, "efficiency_of_an_ideal_solar_cell_0.5_μm_thick_by_direct_absorption_percent": 26.4}, "ground_state": {"method": "r²SCAN+U", "program": "dft", "energy_above_hull_meV_per_atom": 37, "magnetic_order": "ferromagnetic", "kind_of_order_is_decided_in_this_method": false}, "notes_on_the_results": {"notes": ["Every transition is moved up by 1.51 eV, which makes the least direct gap 1.81 eV, as in HSE06. The band gap in HSE06 is 1.78 eV, and without a phonon or the flip of a spin nothing is absorbed between the two.", "The transition across r²SCAN+U's least direct gap, at Γ, is weak: its Kane energy 2|p|²/m is 0.23 eV, as a mean over polarisations (0.34 across c and 0.00 along c). That is summed over the 2 transitions within about 0.03 eV of the lowest. The first transition at that point whose mean Kane energy is 1 eV or more lies 1.45 eV higher.", "Some polarisation reaches 1 per μm at 1.81 eV, and at 1.92 eV all of them do, a spread of 0.12 eV. By axis, it is first reached at 1.81 eV across c and 1.92 eV along c.", "Up to 9 eV, the mean ε₂, smoothed, has peaks of 4.7 at 2.3 eV, 4.9 at 3.3 eV and 9.0 at 5.8 eV.", "Light of 589 nm lies above the direct gap, so the index there is the real part of a complex one, which we haven't tested and which can change fast with the wavelength. The mean index doesn't rise from 656 nm to 486, where it is 3.38 and 2.88, so it has no Abbe number.", "Sunlight (AM1.5G) offers 20.3 mA/cm² above the band gap of 1.78 eV, of which a film 500 nm thick on a mirror, with no reflection at its front, absorbs 19.4. With only the radiative loss of a perfect absorber with that gap, a film's efficiency would be 26.4%. That is as uncertain as the absorption near the edge.", "The shift exceeds the gap that it corrects, so the strength of the absorption near the edge is uncertain. Where that absorption is strong, the index is uncertain too, even at long wavelengths. In a magnet one shift for all transitions is crude, and those within an ion's own shell, which colour many such crystals, are missing.", "The remaining notes are on the crystal's structure and ground state.", "The magnetic order is undecided, since the lowest states are too close to rank with confidence.", "The gap depends on the order: in r²SCAN+U and on the same k-points, another state, with opposed spins and no net moment, has a gap that is 0.46 eV wider."]}, "run_times": {"this_property": ["HSE06 single point with band energies (18 atoms, 75 k-points, bands at 3 k-points, spin-polarised): 79 s on 16 vCPUs (AMD EPYC).", "r²SCAN+U single point with independent-particle optics, 2 runs (18 atoms, 288 k-points, spin-polarised): 39 s (1 k-point for the optics, 51 empty bands) and 8.3 min (74 empty bands) on 16 vCPUs (AMD EPYC).", "Together these used 2.8 vCPU-hours."]}}